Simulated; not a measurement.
{"material": "amorphous Mg₀.₈B₀.₂O₁.₁ on GaN", "family": "amorphous insulators on GaN and silicon carbide", "design": {"channel": "GaN", "host": "Mg", "guest": "B", "share": 0.2, "nitrogen": 0}, "what": "one periodic stack of amorphous Mg₀.₈B₀.₂O₁.₁ and GaN(0001), with two interfaces", "formula": "Ga120Mg56B14H18N120O86", "method": "Quenched from the melt with the learned potential PET-MAD, and partly relaxed in r²SCAN with the channel's inner planes held. The barriers use this stack's line-up, HSE06 edges for the channel, and dielectric-dependent PBE0 edges for the vibrating glass. The channel is two mirrored halves, whose backs are capped with hydrogen and face each other across a gap.", "check_against_measurements": {"summary": "Barriers for holes were compared with 18 photoemission values from three groups, mostly of simple oxides on GaN. A change of insulator within one group's values was 0.63 eV off, against 1.03 eV for predicting no change, but among the metal oxides alone it was hardly better than predicting no change. Barriers for electrons failed the same check (1.6 eV off, no better than no change), and oxynitrides, the interface's own dipole and the other properties are unchecked.", "properties": {"barrier for holes": {"bar": "missed, with an error in a change of 0.63 eV, where 0.5 was allowed and predicting no change gives 1.03", "least_change_taken_as_resolved": "0.65 eV"}}, "failed": {"barrier for electrons": "an error in a change of 1.63 eV, against a bar of 0.50 and 1.60 for predicting no change"}}, "known_limit": "Against 12 measured cases on GaN and SiC, ten of this method's conduction edges were within about 0.8 eV, as often high as low. MgO's was about 3 eV too low, and that of an oxide of Al and Ti 1.5 eV too high. So a change in the barrier for electrons between insulators was no better than predicting none.", "caveats": ["By our own rule, a cell is partly crystallised if its cations' strongest Bragg peak is over half a perfect crystal's. Glassy ones have 0.15 to 0.4 of it, and some lie between.", "The hybrid's gaps of these glasses can miss those of real films by about 2 eV either way. Silica's is 9.9 eV against a measured 8.9 (Afanas'ev and Stesmans, 2000), and MgO's barriers on GaN are 2.3 eV for holes and 0.1 for electrons, against a measured 1.2 and 2.8 (Supardan and colleagues, 2019)."], "why_null": "On GaN, this method put the conduction edge about 3 eV too low for MgO, and 1.5 eV too high for an oxide of Al and Ti, so it gives no barrier for electrons for insulators like those.", "against_photoemission": "This very pair wasn't compared. In the check's MgO on GaN, the insulator's conduction edge over the channel's valence edge is 2.91 eV below one group's measured value, and the barrier for holes is 1.12 eV above one group's measured value. This design may miss by another amount.", "quench_ps": 13.8, "partly_crystallised": false, "strongest_bragg_peak_of_the_cations": 0.262, "barriers_ev": {"electrons": null, "holes": 1.857}, "r2scan_gap_at_one_k_point_ev": 1.905, "largest_force_left_ev_angstrom": 0.102, "structure_from_learned_potential": {"lattice_angstrom": [[9.567, 5.524, 0.0], [-9.567, 5.524, 0.0], [0.0, 0.0, 47.897]], "sites_fractional": [["Ga", 0.0034, 0.4965, 0.5858], ["Ga", 0.1669, 0.8269, 0.5849], ["Ga", 0.9993, 0.9935, 0.5839], ["Ga", 0.1692, 0.3283, 0.5853], ["Ga", 0.3366, 0.6655, 0.5847], ["Ga", 0.3372, 0.1645, 0.5866], ["Ga", 0.5018, 0.4991, 0.5868], ["Ga", 0.6688, 0.8311, 0.5862], ["Ga", 0.5029, 0.9992, 0.5865], ["Ga", 0.6708, 0.3288, 0.5863], ["Ga", 0.8343, 0.6605, 0.5864], ["Ga", 0.8359, 0.1638, 0.585], ["N", 0.1688, 0.6624, 0.5716], ["N", 0.335, 0.9976, 0.5729], ["N", 0.1698, 0.1617, 0.5723], ["N", 0.336, 0.4971, 0.5724], ["N", 0.5033, 0.8333, 0.5724], ["N", 0.5033, 0.3324, 0.5735], ["N", 0.6683, 0.6637, 0.573], ["N", 0.8336, 0.9963, 0.5718], ["N", 0.6683, 0.1634, 0.5722], ["N", 0.8353, 0.4956, 0.5725], ["N", 0.9997, 0.8263, 0.5718], ["N", 0.0032, 0.3301, 0.5721], ["Ga", 0.1667, 0.6659, 0.5313], ["Ga", 0.3338, 0.9999, 0.5319], ["Ga", 0.1674, 0.1662, 0.5315], ["Ga", 0.3339, 0.4996, 0.5316], ["Ga", 0.5008, 0.8338, 0.5317], ["Ga", 0.5005, 0.3334, 0.5322], ["Ga", 0.6669, 0.6663, 0.532], ["Ga", 0.8329, 0.9994, 0.5313], ["Ga", 0.6667, 0.1663, 0.5316], ["Ga", 0.8336, 0.4995, 0.5318], ["Ga", 0.9997, 0.832, 0.5313], ["Ga", 0.0004, 0.3331, 0.5315], ["N", 0.0, 0.5, 0.5182], ["N", 0.1667, 0.8333, 0.5182], ["N", 0.0, 0.0, 0.5182], ["N", 0.1667, 0.3333, 0.5182], ["N", 0.3333, 0.6667, 0.5182], ["N", 0.3333, 0.1667, 0.5182], ["N", 0.5, 0.5, 0.5182], ["N", 0.6667, 0.8333, 0.5182], ["N", 0.5, 0.0, 0.5182], ["N", 0.6667, 0.3333, 0.5182], ["N", 0.8333, 0.6667, 0.5182], ["N", 0.8333, 0.1667, 0.5182], ["Ga", 0.0, 0.5, 0.4773], ["Ga", 0.1667, 0.8333, 0.4773], ["Ga", 0.0, 0.0, 0.4773], ["Ga", 0.1667, 0.3333, 0.4773], ["Ga", 0.3333, 0.6667, 0.4773], ["Ga", 0.3333, 0.1667, 0.4773], ["Ga", 0.5, 0.5, 0.4773], ["Ga", 0.6667, 0.8333, 0.4773], ["Ga", 0.5, 0.0, 0.4773], ["Ga", 0.6667, 0.3333, 0.4773], ["Ga", 0.8333, 0.6667, 0.4773], ["Ga", 0.8333, 0.1667, 0.4773], ["N", 0.1667, 0.6667, 0.464], ["N", 0.3333, 1.0, 0.464], ["N", 0.1667, 0.1667, 0.464], ["N", 0.3333, 0.5, 0.464], ["N", 0.5, 0.8333, 0.464], ["N", 0.5, 0.3333, 0.464], ["N", 0.6667, 0.6667, 0.464], ["N", 0.8333, 1.0, 0.464], ["N", 0.6667, 0.1667, 0.464], ["N", 0.8333, 0.5, 0.464], ["N", 0.0, 0.8333, 0.464], ["N", 1.0, 0.3333, 0.464], ["Ga", 0.1667, 0.6667, 0.4231], ["Ga", 0.3333, 1.0, 0.4231], ["Ga", 0.1667, 0.1667, 0.4231], ["Ga", 0.3333, 0.5, 0.4231], ["Ga", 0.5, 0.8333, 0.4231], ["Ga", 0.5, 0.3333, 0.4231], ["Ga", 0.6667, 0.6667, 0.4231], ["Ga", 0.8333, 1.0, 0.4231], ["Ga", 0.6667, 0.1667, 0.4231], ["Ga", 0.8333, 0.5, 0.4231], ["Ga", 0.0, 0.8333, 0.4231], ["Ga", 1.0, 0.3333, 0.4231], ["N", 0.0, 0.5, 0.4098], ["N", 0.1667, 0.8333, 0.4098], ["N", 0.0, 0.0, 0.4098], ["N", 0.1667, 0.3333, 0.4098], ["N", 0.3333, 0.6667, 0.4098], ["N", 0.3333, 0.1667, 0.4098], ["N", 0.5, 0.5, 0.4098], ["N", 0.6667, 0.8333, 0.4098], ["N", 0.5, 0.0, 0.4098], ["N", 0.6667, 0.3333, 0.4098], ["N", 0.8333, 0.6667, 0.4098], ["N", 0.8333, 0.1667, 0.4098], ["Ga", 0.0, 0.5, 0.3689], ["Ga", 0.1667, 0.8333, 0.3689], ["Ga", 0.0, 0.0, 0.3689], ["Ga", 0.1667, 0.3333, 0.3689], ["Ga", 0.3333, 0.6667, 0.3689], ["Ga", 0.3333, 0.1667, 0.3689], ["Ga", 0.5, 0.5, 0.3689], ["Ga", 0.6667, 0.8333, 0.3689], ["Ga", 0.5, 0.0, 0.3689], ["Ga", 0.6667, 0.3333, 0.3689], ["Ga", 0.8333, 0.6667, 0.3689], ["Ga", 0.8333, 0.1667, 0.3689], ["N", 0.1667, 0.6667, 0.3555], ["N", 0.3333, 1.0, 0.3555], ["N", 0.1667, 0.1667, 0.3555], ["N", 0.3333, 0.5, 0.3555], ["N", 0.5, 0.8333, 0.3555], ["N", 0.5, 0.3333, 0.3555], ["N", 0.6667, 0.6667, 0.3555], ["N", 0.8333, 1.0, 0.3555], ["N", 0.6667, 0.1667, 0.3555], ["N", 0.8333, 0.5, 0.3555], ["N", 0.0, 0.8333, 0.3555], ["N", 1.0, 0.3333, 0.3555], ["H", 0.3333, 1.0, 0.3342], ["H", 0.1667, 0.1667, 0.3342], ["H", 0.3333, 0.5, 0.3342], ["H", 0.5, 0.8333, 0.3342], ["H", 0.6667, 0.6667, 0.3342], ["H", 0.6667, 0.1667, 0.3342], ["H", 0.8333, 0.5, 0.3342], ["H", 0.0, 0.8333, 0.3342], ["H", 1.0, 0.3333, 0.3342], ["Ga", 0.0025, 0.5024, 0.0025], ["Ga", 0.1727, 0.8363, 0.0014], ["Ga", 0.9994, 0.9984, 0.0011], ["Ga", 0.1701, 0.3392, 0.0015], ["Ga", 0.3369, 0.6708, 0.0024], ["Ga", 0.3331, 0.1649, 0.9988], ["Ga", 0.5038, 0.5011, 0.9969], ["Ga", 0.6658, 0.8356, 0.0001], ["Ga", 0.5014, 0.0026, 1.0], ["Ga", 0.6644, 0.3325, 0.9977], ["Ga", 0.8394, 0.675, 0.9999], ["Ga", 0.8344, 0.169, 0.0009], ["N", 0.1682, 0.6668, 0.0151], ["N", 0.3361, 0.0039, 0.0144], ["N", 0.1659, 0.169, 0.0121], ["N", 0.3399, 0.5027, 0.0134], ["N", 0.5012, 0.8354, 0.0142], ["N", 0.4988, 0.3345, 0.0123], ["N", 0.6692, 0.6676, 0.0122], ["N", 0.834, 0.0008, 0.0138], ["N", 0.6685, 0.1701, 0.0137], ["N", 0.8344, 0.5037, 0.0115], ["N", 0.0037, 0.8358, 0.0143], ["N", 0.0023, 0.3361, 0.0143], ["Ga", 0.1671, 0.6671, 0.0552], ["Ga", 0.3342, 0.001, 0.0544], ["Ga", 0.1672, 0.1668, 0.0539], ["Ga", 0.3353, 0.5004, 0.0542], ["Ga", 0.5005, 0.8343, 0.0546], ["Ga", 0.4999, 0.3336, 0.0532], ["Ga", 0.6663, 0.6662, 0.0535], ["Ga", 0.8332, 1.0, 0.0543], ["Ga", 0.6665, 0.1673, 0.054], ["Ga", 0.8325, 0.5, 0.0537], ["Ga", 0.0005, 0.8334, 0.0547], ["Ga", 0.0001, 0.3332, 0.0549], ["N", 0.0, 0.5, 0.0676], ["N", 0.1667, 0.8333, 0.0676], ["N", 0.0, 0.0, 0.0676], ["N", 0.1667, 0.3333, 0.0676], ["N", 0.3333, 0.6667, 0.0676], ["N", 0.3333, 0.1667, 0.0676], ["N", 0.5, 0.5, 0.0676], ["N", 0.6667, 0.8333, 0.0676], ["N", 0.5, 0.0, 0.0676], ["N", 0.6667, 0.3333, 0.0676], ["N", 0.8333, 0.6667, 0.0676], ["N", 0.8333, 0.1667, 0.0676], ["Ga", 0.0, 0.5, 0.1084], ["Ga", 0.1667, 0.8333, 0.1084], ["Ga", 0.0, 0.0, 0.1084], ["Ga", 0.1667, 0.3333, 0.1084], ["Ga", 0.3333, 0.6667, 0.1084], ["Ga", 0.3333, 0.1667, 0.1084], ["Ga", 0.5, 0.5, 0.1084], ["Ga", 0.6667, 0.8333, 0.1084], ["Ga", 0.5, 0.0, 0.1084], ["Ga", 0.6667, 0.3333, 0.1084], ["Ga", 0.8333, 0.6667, 0.1084], ["Ga", 0.8333, 0.1667, 0.1084], ["N", 0.1667, 0.6667, 0.1218], ["N", 0.3333, 1.0, 0.1218], ["N", 0.1667, 0.1667, 0.1218], ["N", 0.3333, 0.5, 0.1218], ["N", 0.5, 0.8333, 0.1218], ["N", 0.5, 0.3333, 0.1218], ["N", 0.6667, 0.6667, 0.1218], ["N", 0.8333, 1.0, 0.1218], ["N", 0.6667, 0.1667, 0.1218], ["N", 0.8333, 0.5, 0.1218], ["N", 0.0, 0.8333, 0.1218], ["N", 1.0, 0.3333, 0.1218], ["Ga", 0.1667, 0.6667, 0.1627], ["Ga", 0.3333, 1.0, 0.1627], ["Ga", 0.1667, 0.1667, 0.1627], ["Ga", 0.3333, 0.5, 0.1627], ["Ga", 0.5, 0.8333, 0.1627], ["Ga", 0.5, 0.3333, 0.1627], ["Ga", 0.6667, 0.6667, 0.1627], ["Ga", 0.8333, 1.0, 0.1627], ["Ga", 0.6667, 0.1667, 0.1627], ["Ga", 0.8333, 0.5, 0.1627], ["Ga", 0.0, 0.8333, 0.1627], ["Ga", 1.0, 0.3333, 0.1627], ["N", 0.0, 0.5, 0.176], ["N", 0.1667, 0.8333, 0.176], ["N", 0.0, 0.0, 0.176], ["N", 0.1667, 0.3333, 0.176], ["N", 0.3333, 0.6667, 0.176], ["N", 0.3333, 0.1667, 0.176], ["N", 0.5, 0.5, 0.176], ["N", 0.6667, 0.8333, 0.176], ["N", 0.5, 0.0, 0.176], ["N", 0.6667, 0.3333, 0.176], ["N", 0.8333, 0.6667, 0.176], ["N", 0.8333, 0.1667, 0.176], ["Ga", 0.0, 0.5, 0.2169], ["Ga", 0.1667, 0.8333, 0.2169], ["Ga", 0.0, 0.0, 0.2169], ["Ga", 0.1667, 0.3333, 0.2169], ["Ga", 0.3333, 0.6667, 0.2169], ["Ga", 0.3333, 0.1667, 0.2169], ["Ga", 0.5, 0.5, 0.2169], ["Ga", 0.6667, 0.8333, 0.2169], ["Ga", 0.5, 0.0, 0.2169], ["Ga", 0.6667, 0.3333, 0.2169], ["Ga", 0.8333, 0.6667, 0.2169], ["Ga", 0.8333, 0.1667, 0.2169], ["N", 0.1667, 0.6667, 0.2303], ["N", 0.3333, 1.0, 0.2303], ["N", 0.1667, 0.1667, 0.2303], ["N", 0.3333, 0.5, 0.2303], ["N", 0.5, 0.8333, 0.2303], ["N", 0.5, 0.3333, 0.2303], ["N", 0.6667, 0.6667, 0.2303], ["N", 0.8333, 1.0, 0.2303], ["N", 0.6667, 0.1667, 0.2303], ["N", 0.8333, 0.5, 0.2303], ["N", 0.0, 0.8333, 0.2303], ["N", 1.0, 0.3333, 0.2303], ["H", 0.3333, 1.0, 0.2516], ["H", 0.1667, 0.1667, 0.2516], ["H", 0.3333, 0.5, 0.2516], ["H", 0.5, 0.8333, 0.2516], ["H", 0.6667, 0.6667, 0.2516], ["H", 0.6667, 0.1667, 0.2516], ["H", 0.8333, 0.5, 0.2516], ["H", 0.0, 0.8333, 0.2516], ["H", 1.0, 0.3333, 0.2516], ["O", 0.1734, 0.472, 0.6685], ["Mg", 0.1623, 0.3055, 0.6879], ["Mg", 0.1775, 0.6559, 0.6424], ["Mg", 0.1739, 0.8248, 0.6875], ["B", 0.181, 0.9229, 0.7977], ["Mg", 0.031, 0.6813, 0.9444], ["Mg", 0.852, 0.6648, 0.6955], ["O", 0.6813, 0.5777, 0.7222], ["B", 0.4717, 0.0293, 0.8997], ["Mg", 0.1585, 0.1378, 0.6401], ["Mg", 0.8423, 0.4861, 0.6446], ["O", 0.0486, 0.5166, 0.9613], ["O", 0.532, 0.0649, 0.8723], ["O", 0.1493, 0.2617, 0.8731], ["O", 0.1491, 0.9459, 0.9151], ["O", 0.0061, 0.6397, 0.6774], ["O", 0.4038, 0.8468, 0.7812], ["O", 0.5843, 0.9256, 0.7145], ["O", 0.706, 0.5258, 0.7677], ["Mg", 0.4955, 0.7483, 0.7974], ["O", 0.5091, 0.5023, 0.9578], ["O", 0.9931, 0.9813, 0.6221], ["Mg", 0.4869, 0.3058, 0.9404], ["Mg", 0.4025, 0.7395, 0.7007], ["O", 0.1617, 0.1384, 0.7131], ["Mg", 0.0281, 0.4793, 0.6914], ["Mg", 0.6949, 0.3203, 0.6937], ["Mg", 0.8433, 0.0027, 0.642], ["O", 0.3527, 0.3183, 0.9134], ["Mg", 0.9844, 0.3165, 0.9379], ["Mg", 0.9877, 0.8082, 0.8344], ["O", 0.5839, 0.1181, 0.6876], ["Mg", 0.8403, 0.4445, 0.8339], ["O", 0.8609, 0.3292, 0.9108], ["O", 0.3438, 0.667, 0.6233], ["O", 0.3047, 0.6418, 0.963], ["O", 0.0407, 0.1759, 0.9174], ["O", 0.6613, 0.4614, 0.6721], ["O", 0.5003, 0.5007, 0.6266], ["Mg", 0.7688, 0.1579, 0.8868], ["O", 0.4046, 0.3216, 0.7963], ["Mg", 0.3796, 0.723, 0.8875], ["O", 0.8804, 0.981, 0.7242], ["Mg", 0.1904, 0.1342, 0.9303], ["O", 0.2327, 0.826, 0.7265], ["O", 0.3511, 0.3103, 0.6867], ["O", 0.1332, 0.3787, 0.7244], ["O", 0.6772, 0.9825, 0.6693], ["O", 0.9131, 0.9163, 0.8152], ["O", 0.8392, 0.1616, 0.6235], ["O", 0.1476, 0.4235, 0.9071], ["Mg", 0.3094, 0.2665, 0.7601], ["O", 0.4845, 0.1341, 0.9165], ["Mg", 0.5256, 0.4965, 0.695], ["B", 0.7096, 0.4951, 0.7405], ["O", 0.6378, 0.8769, 0.8232], ["O", 0.3876, 0.1961, 0.7275], ["Mg", 0.5196, 0.3424, 0.6408], ["B", 0.0927, 0.7654, 0.7357], ["O", 0.3953, 0.8911, 0.9075], ["O", 0.9994, 0.2165, 0.8176], ["O", 0.471, 0.2377, 0.8564], ["O", 0.8426, 0.3903, 0.7946], ["O", 0.6491, 0.7874, 0.7691], ["O", 0.0085, 0.493, 0.6242], ["Mg", 0.401, 0.1681, 0.8186], ["Mg", 0.008, 0.9904, 0.6897], ["O", 0.0333, 0.491, 0.8503], ["O", 0.2028, 0.0282, 0.8164], ["B", 0.0764, 0.8327, 0.8971], ["O", 0.8715, 0.7163, 0.9595], ["O", 0.3424, 0.408, 0.8363], ["O", 0.5323, 0.0845, 0.7649], ["Mg", 0.6765, 0.6705, 0.6441], ["Mg", 0.5198, 0.8642, 0.9374], ["O", 0.4776, 0.0406, 0.813], ["O", 0.371, 0.451, 0.7407], ["O", 0.8366, 0.625, 0.822], ["Mg", 0.5675, 0.5903, 0.7601], ["O", 0.1632, 0.8144, 0.6233], ["Mg", 0.7246, 0.263, 0.7646], ["B", 0.9025, 0.8462, 0.9481], ["Mg", 0.3253, 0.499, 0.6402], ["Mg", 0.3516, 0.3131, 0.8719], ["Mg", 0.3645, 0.0155, 0.7416], ["O", 0.0149, 0.8552, 0.8742], ["O", 0.8441, 0.1804, 0.759], ["Mg", 0.7242, 0.9701, 0.7502], ["O", 0.1767, 0.3201, 0.6238], ["O", 0.5269, 0.6698, 0.6816], ["B", 0.6145, 0.0143, 0.6913], ["O", 0.8566, 0.3408, 0.672], ["O", 0.7353, 0.3914, 0.7319], ["O", 0.3485, 0.742, 0.8492], ["Mg", 0.9426, 0.9802, 0.8885], ["B", 0.1793, 0.5243, 0.9618], ["Mg", 0.6728, 0.177, 0.9414], ["O", 0.6691, 0.8297, 0.6251], ["O", 0.7113, 0.2833, 0.8574], ["Mg", 0.0033, 0.4929, 0.8904], ["Mg", 0.3241, 0.9772, 0.9426], ["O", 0.6794, 0.029, 0.9188], ["Mg", 0.0736, 0.0988, 0.8052], ["Mg", 0.0504, 0.9786, 0.7461], ["O", 0.0166, 0.1484, 0.6668], ["O", 0.3298, 0.8102, 0.6698], ["Mg", 0.9971, 0.1846, 0.7386], ["O", 0.6523, 0.3245, 0.9602], ["Mg", 0.634, 0.685, 0.9373], ["Mg", 0.0038, 0.3199, 0.6428], ["B", 0.1146, 0.2881, 0.8984], ["Mg", 0.9869, 0.3394, 0.7899], ["Mg", 0.8137, 0.0107, 0.9419], ["Mg", 0.7305, 0.7524, 0.8081], ["O", 0.4747, 0.6748, 0.9157], ["O", 0.9748, 0.9734, 0.9618], ["O", 0.4991, 0.5688, 0.8011], ["O", 0.0127, 0.813, 0.722], ["Mg", 0.5062, 0.9239, 0.8408], ["O", 0.3453, 0.166, 0.6263], ["Mg", 0.5008, 0.8346, 0.6425], ["B", 0.4158, 0.4354, 0.8118], ["O", 0.8415, 0.0514, 0.8697], ["B", 0.3039, 0.2102, 0.7082], ["O", 0.0386, 0.6571, 0.7537], ["O", 0.128, 0.7894, 0.8081], ["O", 0.659, 0.8379, 0.9621], ["O", 0.2992, 0.6183, 0.7325], ["B", 0.2678, 0.4824, 0.7332], ["O", 0.5035, 0.0027, 0.6256], ["O", 0.6726, 0.3201, 0.6252], ["O", 0.8404, 0.8476, 0.9233], ["Mg", 0.133, 0.37, 0.841], ["O", 0.1668, 0.5322, 0.7947], ["O", 0.3189, 0.1503, 0.9605], ["O", 0.1089, 0.1535, 0.7665], ["O", 0.8445, 0.1779, 0.9631], ["B", 0.5741, 0.2075, 0.8618], ["O", 0.8395, 0.8122, 0.6729], ["O", 0.2011, 0.9571, 0.7694], ["Mg", 0.831, 0.0291, 0.8307], ["Mg", 0.0, 0.8236, 0.6406], ["O", 0.0543, 0.6975, 0.9039], ["O", 0.4967, 0.9958, 0.9624], ["Mg", 0.8903, 0.5829, 0.785], ["Mg", 0.3228, 0.9806, 0.6416], ["O", 0.1731, 0.3937, 0.9624], ["Mg", 0.1777, 0.6507, 0.8272], ["Mg", 0.3494, 0.481, 0.9312], ["Mg", 0.6836, 0.1597, 0.6444], ["O", 0.1556, 0.9675, 0.6669], ["Mg", 0.7083, 0.8474, 0.6961], ["B", 0.4731, 0.9898, 0.7867], ["O", 0.1774, 0.8271, 0.9643], ["Mg", 0.2246, 0.6767, 0.7654], ["O", 0.833, 0.6516, 0.6253]]}, "structure_after_r2scan": {"lattice_angstrom": [[9.567, 5.524, 0.0], [-9.567, 5.524, 0.0], [0.0, 0.0, 47.897]], "sites_fractional": [["Ga", 0.0027, 0.4966, 0.5858], ["Ga", 0.1662, 0.827, 0.5849], ["Ga", 0.9989, 0.9938, 0.5839], ["Ga", 0.1685, 0.3282, 0.5853], ["Ga", 0.3358, 0.6655, 0.5848], ["Ga", 0.3363, 0.1641, 0.5867], ["Ga", 0.5009, 0.4992, 0.5866], ["Ga", 0.6682, 0.8313, 0.5861], ["Ga", 0.502, 0.9989, 0.5865], ["Ga", 0.6701, 0.3289, 0.5862], ["Ga", 0.8338, 0.6607, 0.5863], ["Ga", 0.8352, 0.1639, 0.5849], ["N", 0.1683, 0.6625, 0.5717], ["N", 0.3344, 0.9976, 0.5729], ["N", 0.1695, 0.1619, 0.5723], ["N", 0.3352, 0.4973, 0.5724], ["N", 0.5025, 0.8331, 0.5724], ["N", 0.5025, 0.3322, 0.5735], ["N", 0.6677, 0.6637, 0.573], ["N", 0.8332, 0.9967, 0.5717], ["N", 0.6675, 0.1634, 0.5722], ["N", 0.8348, 0.4957, 0.5725], ["N", 0.9993, 0.8265, 0.5718], ["N", 0.0027, 0.3302, 0.5721], ["Ga", 0.1667, 0.666, 0.5314], ["Ga", 0.3337, 1.0, 0.532], ["Ga", 0.1675, 0.1663, 0.5316], ["Ga", 0.3338, 0.4997, 0.5317], ["Ga", 0.5007, 0.8339, 0.5318], ["Ga", 0.5004, 0.3334, 0.5322], ["Ga", 0.6669, 0.6663, 0.532], ["Ga", 0.8329, 0.9995, 0.5314], ["Ga", 0.6666, 0.1662, 0.5317], ["Ga", 0.8336, 0.4996, 0.5319], ["Ga", 0.9997, 0.832, 0.5314], ["Ga", 0.0005, 0.3332, 0.5316], ["N", 0.0, 0.5, 0.5182], ["N", 0.1667, 0.8333, 0.5182], ["N", 0.0, 0.0, 0.5182], ["N", 0.1667, 0.3333, 0.5182], ["N", 0.3333, 0.6667, 0.5182], ["N", 0.3333, 0.1667, 0.5182], ["N", 0.5, 0.5, 0.5182], ["N", 0.6667, 0.8333, 0.5182], ["N", 0.5, 0.0, 0.5182], ["N", 0.6667, 0.3333, 0.5182], ["N", 0.8333, 0.6667, 0.5182], ["N", 0.8333, 0.1667, 0.5182], ["Ga", 0.0, 0.5, 0.4773], ["Ga", 0.1667, 0.8333, 0.4773], ["Ga", 0.0, 0.0, 0.4773], ["Ga", 0.1667, 0.3333, 0.4773], ["Ga", 0.3333, 0.6667, 0.4773], ["Ga", 0.3333, 0.1667, 0.4773], ["Ga", 0.5, 0.5, 0.4773], ["Ga", 0.6667, 0.8333, 0.4773], ["Ga", 0.5, 0.0, 0.4773], ["Ga", 0.6667, 0.3333, 0.4773], ["Ga", 0.8333, 0.6667, 0.4773], ["Ga", 0.8333, 0.1667, 0.4773], ["N", 0.1667, 0.6667, 0.464], ["N", 0.3333, 1.0, 0.464], ["N", 0.1667, 0.1667, 0.464], ["N", 0.3333, 0.5, 0.464], ["N", 0.5, 0.8333, 0.464], ["N", 0.5, 0.3333, 0.464], ["N", 0.6667, 0.6667, 0.464], ["N", 0.8333, 1.0, 0.464], ["N", 0.6667, 0.1667, 0.464], ["N", 0.8333, 0.5, 0.464], ["N", 0.0, 0.8333, 0.464], ["N", 1.0, 0.3333, 0.464], ["Ga", 0.1667, 0.6667, 0.4231], ["Ga", 0.3333, 1.0, 0.4231], ["Ga", 0.1667, 0.1667, 0.4231], ["Ga", 0.3333, 0.5, 0.4231], ["Ga", 0.5, 0.8333, 0.4231], ["Ga", 0.5, 0.3333, 0.4231], ["Ga", 0.6667, 0.6667, 0.4231], ["Ga", 0.8333, 1.0, 0.4231], ["Ga", 0.6667, 0.1667, 0.4231], ["Ga", 0.8333, 0.5, 0.4231], ["Ga", 0.0, 0.8333, 0.4231], ["Ga", 1.0, 0.3333, 0.4231], ["N", 0.0, 0.5, 0.4098], ["N", 0.1667, 0.8333, 0.4098], ["N", 0.0, 0.0, 0.4098], ["N", 0.1667, 0.3333, 0.4098], ["N", 0.3333, 0.6667, 0.4098], ["N", 0.3333, 0.1667, 0.4098], ["N", 0.5, 0.5, 0.4098], ["N", 0.6667, 0.8333, 0.4098], ["N", 0.5, 0.0, 0.4098], ["N", 0.6667, 0.3333, 0.4098], ["N", 0.8333, 0.6667, 0.4098], ["N", 0.8333, 0.1667, 0.4098], ["Ga", 0.0, 0.5, 0.3689], ["Ga", 0.1667, 0.8333, 0.3689], ["Ga", 0.0, 0.0, 0.3689], ["Ga", 0.1667, 0.3333, 0.3689], ["Ga", 0.3333, 0.6667, 0.3689], ["Ga", 0.3333, 0.1667, 0.3689], ["Ga", 0.5, 0.5, 0.3689], ["Ga", 0.6667, 0.8333, 0.3689], ["Ga", 0.5, 0.0, 0.3689], ["Ga", 0.6667, 0.3333, 0.3689], ["Ga", 0.8333, 0.6667, 0.3689], ["Ga", 0.8333, 0.1667, 0.3689], ["N", 0.1667, 0.6667, 0.3555], ["N", 0.3333, 1.0, 0.3555], ["N", 0.1667, 0.1667, 0.3555], ["N", 0.3333, 0.5, 0.3555], ["N", 0.5, 0.8333, 0.3555], ["N", 0.5, 0.3333, 0.3555], ["N", 0.6667, 0.6667, 0.3555], ["N", 0.8333, 1.0, 0.3555], ["N", 0.6667, 0.1667, 0.3555], ["N", 0.8333, 0.5, 0.3555], ["N", 0.0, 0.8333, 0.3555], ["N", 1.0, 0.3333, 0.3555], ["H", 0.3333, 1.0, 0.3342], ["H", 0.1667, 0.1667, 0.3342], ["H", 0.3333, 0.5, 0.3342], ["H", 0.5, 0.8333, 0.3342], ["H", 0.6667, 0.6667, 0.3342], ["H", 0.6667, 0.1667, 0.3342], ["H", 0.8333, 0.5, 0.3342], ["H", 0.0, 0.8333, 0.3342], ["H", 1.0, 0.3333, 0.3342], ["Ga", 0.0001, 0.5034, 0.0024], ["Ga", 0.1706, 0.8375, 0.0012], ["Ga", 0.9969, 0.9996, 0.0009], ["Ga", 0.1678, 0.3404, 0.0015], ["Ga", 0.3346, 0.6716, 0.0022], ["Ga", 0.3304, 0.1663, 0.9986], ["Ga", 0.5014, 0.5023, 0.9967], ["Ga", 0.6631, 0.8368, 0.9999], ["Ga", 0.4988, 0.004, 0.9998], ["Ga", 0.6614, 0.3335, 0.9976], ["Ga", 0.837, 0.6763, 0.9997], ["Ga", 0.8321, 0.1704, 0.0009], ["N", 0.1663, 0.6678, 0.0149], ["N", 0.3339, 0.0054, 0.0142], ["N", 0.1635, 0.17, 0.0121], ["N", 0.3378, 0.5038, 0.0133], ["N", 0.4985, 0.8365, 0.014], ["N", 0.4964, 0.3357, 0.0123], ["N", 0.667, 0.669, 0.012], ["N", 0.8317, 0.002, 0.0136], ["N", 0.6662, 0.1712, 0.0136], ["N", 0.8323, 0.5048, 0.0114], ["N", 0.0017, 0.8372, 0.0142], ["N", 0.0003, 0.3374, 0.0143], ["Ga", 0.167, 0.6672, 0.055], ["Ga", 0.334, 0.0012, 0.0542], ["Ga", 0.1668, 0.1669, 0.0538], ["Ga", 0.3352, 0.5006, 0.0541], ["Ga", 0.5001, 0.8344, 0.0545], ["Ga", 0.4994, 0.3337, 0.0531], ["Ga", 0.6661, 0.6664, 0.0534], ["Ga", 0.8329, 0.0001, 0.0542], ["Ga", 0.6661, 0.1673, 0.0539], ["Ga", 0.8322, 0.5002, 0.0536], ["Ga", 0.0003, 0.8336, 0.0545], ["Ga", 0.9998, 0.3333, 0.0548], ["N", 0.0, 0.5, 0.0676], ["N", 0.1667, 0.8333, 0.0676], ["N", 0.0, 0.0, 0.0676], ["N", 0.1667, 0.3333, 0.0676], ["N", 0.3333, 0.6667, 0.0676], ["N", 0.3333, 0.1667, 0.0676], ["N", 0.5, 0.5, 0.0676], ["N", 0.6667, 0.8333, 0.0676], ["N", 0.5, 0.0, 0.0676], ["N", 0.6667, 0.3333, 0.0676], ["N", 0.8333, 0.6667, 0.0676], ["N", 0.8333, 0.1667, 0.0676], ["Ga", 0.0, 0.5, 0.1084], ["Ga", 0.1667, 0.8333, 0.1084], ["Ga", 0.0, 0.0, 0.1084], ["Ga", 0.1667, 0.3333, 0.1084], ["Ga", 0.3333, 0.6667, 0.1084], ["Ga", 0.3333, 0.1667, 0.1084], ["Ga", 0.5, 0.5, 0.1084], ["Ga", 0.6667, 0.8333, 0.1084], ["Ga", 0.5, 0.0, 0.1084], ["Ga", 0.6667, 0.3333, 0.1084], ["Ga", 0.8333, 0.6667, 0.1084], ["Ga", 0.8333, 0.1667, 0.1084], ["N", 0.1667, 0.6667, 0.1218], ["N", 0.3333, 1.0, 0.1218], ["N", 0.1667, 0.1667, 0.1218], ["N", 0.3333, 0.5, 0.1218], ["N", 0.5, 0.8333, 0.1218], ["N", 0.5, 0.3333, 0.1218], ["N", 0.6667, 0.6667, 0.1218], ["N", 0.8333, 1.0, 0.1218], ["N", 0.6667, 0.1667, 0.1218], ["N", 0.8333, 0.5, 0.1218], ["N", 0.0, 0.8333, 0.1218], ["N", 1.0, 0.3333, 0.1218], ["Ga", 0.1667, 0.6667, 0.1627], ["Ga", 0.3333, 1.0, 0.1627], ["Ga", 0.1667, 0.1667, 0.1627], ["Ga", 0.3333, 0.5, 0.1627], ["Ga", 0.5, 0.8333, 0.1627], ["Ga", 0.5, 0.3333, 0.1627], ["Ga", 0.6667, 0.6667, 0.1627], ["Ga", 0.8333, 1.0, 0.1627], ["Ga", 0.6667, 0.1667, 0.1627], ["Ga", 0.8333, 0.5, 0.1627], ["Ga", 0.0, 0.8333, 0.1627], ["Ga", 1.0, 0.3333, 0.1627], ["N", 0.0, 0.5, 0.176], ["N", 0.1667, 0.8333, 0.176], ["N", 0.0, 0.0, 0.176], ["N", 0.1667, 0.3333, 0.176], ["N", 0.3333, 0.6667, 0.176], ["N", 0.3333, 0.1667, 0.176], ["N", 0.5, 0.5, 0.176], ["N", 0.6667, 0.8333, 0.176], ["N", 0.5, 0.0, 0.176], ["N", 0.6667, 0.3333, 0.176], ["N", 0.8333, 0.6667, 0.176], ["N", 0.8333, 0.1667, 0.176], ["Ga", 0.0, 0.5, 0.2169], ["Ga", 0.1667, 0.8333, 0.2169], ["Ga", 0.0, 0.0, 0.2169], ["Ga", 0.1667, 0.3333, 0.2169], ["Ga", 0.3333, 0.6667, 0.2169], ["Ga", 0.3333, 0.1667, 0.2169], ["Ga", 0.5, 0.5, 0.2169], ["Ga", 0.6667, 0.8333, 0.2169], ["Ga", 0.5, 0.0, 0.2169], ["Ga", 0.6667, 0.3333, 0.2169], ["Ga", 0.8333, 0.6667, 0.2169], ["Ga", 0.8333, 0.1667, 0.2169], ["N", 0.1667, 0.6667, 0.2303], ["N", 0.3333, 1.0, 0.2303], ["N", 0.1667, 0.1667, 0.2303], ["N", 0.3333, 0.5, 0.2303], ["N", 0.5, 0.8333, 0.2303], ["N", 0.5, 0.3333, 0.2303], ["N", 0.6667, 0.6667, 0.2303], ["N", 0.8333, 1.0, 0.2303], ["N", 0.6667, 0.1667, 0.2303], ["N", 0.8333, 0.5, 0.2303], ["N", 0.0, 0.8333, 0.2303], ["N", 1.0, 0.3333, 0.2303], ["H", 0.3333, 1.0, 0.2516], ["H", 0.1667, 0.1667, 0.2516], ["H", 0.3333, 0.5, 0.2516], ["H", 0.5, 0.8333, 0.2516], ["H", 0.6667, 0.6667, 0.2516], ["H", 0.6667, 0.1667, 0.2516], ["H", 0.8333, 0.5, 0.2516], ["H", 0.0, 0.8333, 0.2516], ["H", 1.0, 0.3333, 0.2516], ["O", 0.1699, 0.4725, 0.6685], ["Mg", 0.1559, 0.3051, 0.6883], ["Mg", 0.1754, 0.6559, 0.6426], ["Mg", 0.1687, 0.825, 0.6879], ["B", 0.171, 0.9293, 0.798], ["Mg", 0.0263, 0.685, 0.9442], ["Mg", 0.846, 0.6653, 0.6956], ["O", 0.6715, 0.5798, 0.7218], ["B", 0.4634, 0.0335, 0.8995], ["Mg", 0.1572, 0.1383, 0.6405], ["Mg", 0.8414, 0.4875, 0.6446], ["O", 0.0438, 0.519, 0.9612], ["O", 0.521, 0.0681, 0.8721], ["O", 0.1427, 0.2729, 0.8729], ["O", 0.1429, 0.9492, 0.9151], ["O", 0.0013, 0.6398, 0.6778], ["O", 0.3914, 0.8486, 0.7818], ["O", 0.5779, 0.9284, 0.714], ["O", 0.6962, 0.5298, 0.7675], ["Mg", 0.4881, 0.7528, 0.7967], ["O", 0.5044, 0.5052, 0.9576], ["O", 0.9923, 0.9825, 0.622], ["Mg", 0.4807, 0.3086, 0.94], ["Mg", 0.398, 0.7418, 0.7007], ["O", 0.1562, 0.1417, 0.7131], ["Mg", 0.0258, 0.4799, 0.6919], ["Mg", 0.692, 0.3226, 0.6936], ["Mg", 0.8414, 0.0031, 0.642], ["O", 0.3454, 0.3227, 0.9131], ["Mg", 0.9781, 0.3202, 0.938], ["Mg", 0.9774, 0.8135, 0.8344], ["O", 0.5806, 0.121, 0.6865], ["Mg", 0.8293, 0.4483, 0.834], ["O", 0.8531, 0.3309, 0.9109], ["O", 0.3418, 0.6666, 0.6233], ["O", 0.2999, 0.642, 0.9628], ["O", 0.0341, 0.1795, 0.917], ["O", 0.6591, 0.465, 0.6717], ["O", 0.4987, 0.5011, 0.6265], ["Mg", 0.7618, 0.1617, 0.8865], ["O", 0.399, 0.3272, 0.7954], ["Mg", 0.3682, 0.7257, 0.8879], ["O", 0.872, 0.9854, 0.7239], ["Mg", 0.1837, 0.137, 0.93], ["O", 0.2219, 0.8292, 0.7271], ["O", 0.3461, 0.3122, 0.6865], ["O", 0.121, 0.3825, 0.7238], ["O", 0.6744, 0.9841, 0.6691], ["O", 0.9039, 0.9217, 0.8146], ["O", 0.8372, 0.1621, 0.6233], ["O", 0.1401, 0.429, 0.9078], ["Mg", 0.2974, 0.2694, 0.7599], ["O", 0.4786, 0.1391, 0.9163], ["Mg", 0.5205, 0.4991, 0.6941], ["B", 0.6997, 0.4981, 0.7404], ["O", 0.6269, 0.8833, 0.8226], ["O", 0.3814, 0.1998, 0.7278], ["Mg", 0.5175, 0.3424, 0.6406], ["B", 0.0817, 0.7698, 0.7361], ["O", 0.3885, 0.8956, 0.9078], ["O", 0.9885, 0.2222, 0.8177], ["O", 0.4624, 0.2427, 0.8563], ["O", 0.8302, 0.393, 0.7947], ["O", 0.6388, 0.79, 0.7683], ["O", 0.0071, 0.4935, 0.6241], ["Mg", 0.3926, 0.1742, 0.8185], ["Mg", 0.0038, 0.9908, 0.69], ["O", 0.0229, 0.4959, 0.8503], ["O", 0.1944, 0.0369, 0.8163], ["B", 0.0678, 0.8367, 0.8971], ["O", 0.867, 0.7187, 0.9594], ["O", 0.3328, 0.4096, 0.8354], ["O", 0.5215, 0.0852, 0.765], ["Mg", 0.6757, 0.6712, 0.6438], ["Mg", 0.5152, 0.8688, 0.937], ["O", 0.4662, 0.0444, 0.8131], ["O", 0.3581, 0.4531, 0.7406], ["O", 0.8264, 0.6304, 0.8218], ["Mg", 0.5563, 0.5923, 0.7597], ["O", 0.1615, 0.8149, 0.6233], ["Mg", 0.7116, 0.2652, 0.7648], ["B", 0.8963, 0.8482, 0.9481], ["Mg", 0.3229, 0.4984, 0.6404], ["Mg", 0.3433, 0.3184, 0.8714], ["Mg", 0.3529, 0.0181, 0.7422], ["O", 0.0055, 0.8598, 0.8743], ["O", 0.8312, 0.1832, 0.7588], ["Mg", 0.7127, 0.9734, 0.7497], ["O", 0.1752, 0.3204, 0.6237], ["O", 0.5216, 0.6729, 0.681], ["B", 0.6103, 0.0168, 0.6908], ["O", 0.8542, 0.3429, 0.672], ["O", 0.7261, 0.3948, 0.7318], ["O", 0.3377, 0.7446, 0.8496], ["Mg", 0.9312, 0.983, 0.8884], ["B", 0.1738, 0.5251, 0.9618], ["Mg", 0.6688, 0.1817, 0.9411], ["O", 0.6682, 0.8299, 0.6248], ["O", 0.7019, 0.287, 0.8579], ["Mg", 0.9933, 0.4963, 0.8904], ["Mg", 0.319, 0.9808, 0.9426], ["O", 0.675, 0.033, 0.9186], ["Mg", 0.0645, 0.1066, 0.8052], ["Mg", 0.0379, 0.982, 0.7465], ["O", 0.013, 0.1487, 0.6666], ["O", 0.3252, 0.8116, 0.6699], ["Mg", 0.9843, 0.1885, 0.7386], ["O", 0.6451, 0.3259, 0.9602], ["Mg", 0.6273, 0.6885, 0.9369], ["Mg", 0.0016, 0.3201, 0.6429], ["B", 0.1079, 0.2947, 0.8984], ["Mg", 0.975, 0.3433, 0.7898], ["Mg", 0.8089, 0.0141, 0.9419], ["Mg", 0.7219, 0.7541, 0.8075], ["O", 0.4676, 0.6786, 0.9155], ["O", 0.9688, 0.9757, 0.9617], ["O", 0.4921, 0.5739, 0.8009], ["O", 0.002, 0.8169, 0.7221], ["Mg", 0.4939, 0.9262, 0.8407], ["O", 0.3435, 0.1652, 0.6264], ["Mg", 0.5003, 0.8337, 0.6427], ["B", 0.4083, 0.4397, 0.8111], ["O", 0.832, 0.054, 0.8692], ["B", 0.2987, 0.213, 0.7082], ["O", 0.0269, 0.6609, 0.754], ["O", 0.1193, 0.7968, 0.8089], ["O", 0.6533, 0.8409, 0.9619], ["O", 0.2876, 0.6213, 0.7321], ["B", 0.2559, 0.4853, 0.733], ["O", 0.5019, 0.0014, 0.6254], ["O", 0.6712, 0.3211, 0.625], ["O", 0.8333, 0.8492, 0.9234], ["Mg", 0.1247, 0.378, 0.8402], ["O", 0.155, 0.5354, 0.7947], ["O", 0.3127, 0.1533, 0.9603], ["O", 0.097, 0.1586, 0.7664], ["O", 0.8392, 0.1808, 0.963], ["B", 0.5643, 0.211, 0.862], ["O", 0.835, 0.8135, 0.6727], ["O", 0.189, 0.9608, 0.7696], ["Mg", 0.8203, 0.0336, 0.8302], ["Mg", 0.9984, 0.8249, 0.6406], ["O", 0.0447, 0.701, 0.9037], ["O", 0.4917, 0.9991, 0.9623], ["Mg", 0.8792, 0.5853, 0.785], ["Mg", 0.3216, 0.9793, 0.6421], ["O", 0.167, 0.3944, 0.9625], ["Mg", 0.1681, 0.6568, 0.8272], ["Mg", 0.3438, 0.4853, 0.9313], ["Mg", 0.6819, 0.1604, 0.6443], ["O", 0.1516, 0.968, 0.6671], ["Mg", 0.704, 0.8499, 0.6961], ["B", 0.462, 0.9917, 0.787], ["O", 0.1736, 0.8294, 0.9642], ["Mg", 0.2132, 0.6805, 0.7654], ["O", 0.8322, 0.6527, 0.6252]]}, "definitions": "The barrier for holes is the channel's valence edge less the insulator's, and that for electrons is the insulator's conduction edge less the channel's. By our own rule, the glass's valence edge passes over one filled level for every 20 anions, which in oxides usually puts it 0.2 to 0.7 eV under the highest, and with nitrogen can put it further. Its conduction edge passes over up to as many empty levels that are spread over fewer than ten atoms.", "run_times": ["r²SCAN and HSE06 on the channel's crystal (4 atoms): 11 s on 16 vCPUs (Intel Xeon).", "melt, quench and vibrations of the glass with PET-MAD, 6 runs (126 atoms): 6,034 to 6,308 s each on 4 vCPUs (AMD EPYC).", "r²SCAN relaxation of the glass in the DFT code, 6 runs (126 atoms): 166 to 426 s each on 16 vCPUs (AMD EPYC).", "levels of the glass in the DFT code, once with HSE06 and twice with dielectric-dependent PBE0, 6 runs (126 atoms): 263 to 606 s each on 16 vCPUs (AMD EPYC, Intel Xeon).", "melt and quench of the insulator on the channel with PET-MAD, 10 runs (324 atoms): 1,649 to 8,373 s each on 16 vCPUs (AMD EPYC).", "r²SCAN relaxation of the stack in the DFT code, 10 runs (414 atoms): 363 to 1,148 s each on 16 vCPUs (AMD EPYC, Intel Xeon)."]}